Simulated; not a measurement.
{"formula": "CaMg14Hf", "space_group": "P4/mmm", "property": "electric field gradients and quadrupole couplings", "method": {"name": "r²SCAN", "program": "dft", "known_error": "In our tests on 74 crystals, 83 quadrupole couplings of various elements lay typically 10% from the measured ones, and within 25% four times in five, though small ones can be far off."}, "notes": ["The gradients are for atoms at rest. Vzz is the tensor's principal value of largest size. A coupling is the size of eQVzz/h, for the isotope's tabulated quadrupole moment Q (Stone, IAEA, INDC(NDS)-0833, 2021). A site's number counts its element's sites in the structure's order.", "Spin–orbit coupling is left out, which can move the gradients at and beside Hf. In our tests it moved some heavy elements' by next to nothing, and Bi's in Bi₂Se₃ by over half."], "caution": "Some of these results are doubtful; see the notes after them.", "structure": {"cell": {"a": 6.718, "c": 8.238}, "sites": [["Ca", "1a", 0, 0, 0], ["Mg", "1b", 0, 0, 0.5], ["Mg", "1d", 0.5, 0.5, 0.5], ["Mg", "2e", 0, 0.5, 0.5], ["Mg", "2f", 0, 0.5, 0], ["Mg", "8r", 0.2615, 0.2615, 0.2581], ["Hf", "1c", 0.5, 0.5, 0]], "relaxed_in": "r²SCAN", "starting_structure": "a calculated one from the Alexandria database"}, "values": {"sites": {"Ca": {"Vzz_1e21_V_per_m2": 0.62, "asymmetry": 0.0, "isotope": "43Ca", "quadrupole_coupling_size_MHz": 0.61, "highest_NQR_line_MHz": 0.131}, "Mg1": {"Vzz_1e21_V_per_m2": -0.28, "asymmetry": 0.0, "Vzz_axis": "along c", "isotope": "25Mg", "quadrupole_coupling_size_MHz": 1.35, "highest_NQR_line_MHz": 0.405}, "Mg2": {"Vzz_1e21_V_per_m2": 0.1, "asymmetry": 0.0, "Vzz_axis": "along c", "isotope": "25Mg", "quadrupole_coupling_size_MHz": 0.465, "highest_NQR_line_MHz": 0.14}, "Mg3": {"Vzz_1e21_V_per_m2": 0.85, "asymmetry": 0.77, "Vzz_axis": "along c", "isotope": "25Mg", "quadrupole_coupling_size_MHz": 4.09, "highest_NQR_line_MHz": 1.12}, "Mg4": {"Vzz_1e21_V_per_m2": -1.38, "asymmetry": 0.18, "Vzz_axis": "at right angles to c (towards a neighbouring Hf)", "isotope": "25Mg", "quadrupole_coupling_size_MHz": 6.64, "highest_NQR_line_MHz": 1.98}, "Mg5": {"Vzz_1e21_V_per_m2": -0.59, "asymmetry": 0.02, "Vzz_axis": "along its bonds to Hf and Mg", "isotope": "25Mg", "quadrupole_coupling_size_MHz": 2.83, "highest_NQR_line_MHz": 0.848}, "Hf": {"Vzz_1e21_V_per_m2": -3.45, "asymmetry": 0.0, "isotope": "177Hf", "quadrupole_coupling_size_MHz": 281, "highest_NQR_line_MHz": 60.2}}}, "ground_state": {"method": "r²SCAN", "program": "dft", "energy_above_hull_meV_per_atom": 72, "magnetic_order": "none"}, "notes_on_the_results": {"notes": ["At Mg2, a coarser mesh of k-points changes the gradient by 9%.", "At Ca and Hf, a coarser mesh of k-points may change the gradient by up to a quarter, or by 0.04 × 10²¹ V/m² where it is small."]}, "run_times": {"this_property": ["r²SCAN single point with electric field gradients (16 atoms, 490 k-points): 7 s on 16 vCPUs (AMD EPYC).", "r²SCAN single point with electric field gradients (16 atoms, 256 k-points): 28 s on 4 vCPUs (AMD EPYC).", "Together these used 3.7 vCPU-minutes."]}}